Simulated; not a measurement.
{"material": "amorphous Sb₄₃Ge₂₂Te₃₅", "family": "selector and phase-change alloys", "design": {"base": "Sb", "second": "Ge", "second_percent": 22, "third": "Te", "third_percent": 35, "fourth": null, "fourth_percent": 0}, "nominal_atomic_percent": {"Ge": 22.0, "Sb": 43.0, "Te": 35.0}, "method": "One cell of this glass, which learned potentials quenched from the melt and DFT then relaxed. One cell's values scatter about the glass's. The melts were cooled under a load, which was chosen to bring six trial glasses near their measured densities. So fast a quench leaves more disorder than a real glass has, and the composition may really crystallise or unmix. The cells were relaxed in r²SCAN+rVV10 at one k-point, without spin, first by VASP and then more tightly by our DFT code, which moved this cell's atoms by up to 0.43 Å. The density, the neighbours, the spectrum and HSE06's levels are our DFT code's, of the cells as it left them. The moduli, the formation energy and any dielectric constant are VASP's, of the cells as VASP had left them. A cell counts as relaxed if no force is over 0.15 eV/Å. A learned potential proposes how the ions follow a strain or a field, and directions in which it slides are pinned. That can leave one cell's modulus a fifth too high. The moduli are Voigt's averages, an upper bound. Neighbours are counted within 0.4 Å of the sum of their covalent radii but not across four-membered rings, and their means are over the atoms. The mean bond length averages each kind of bond's median. The formation energy is from the elements' crystals and molecules, whose runs had their own cutoff and k-meshes, with no correction. The electrons' responses are plain r²SCAN's. The spectrum is our DFT code's, of independent electrons on a 2×2×2 mesh, with the empty bands raised by HSE06's shift. Tauc's line is fitted where α is 100,000 to 400,000 per cm. The index is at 1550 nm, from that spectrum alone. The index leaves out the defects' absorption, below the Tauc gap or under 0.25 eV in r²SCAN. A nearly gapless cell's index can be a fifth from the others'. In plain r²SCAN this cell's gap is 0.31 eV at Γ, but 0.02 eV on the spectrum's mesh, so a gap at Γ overstates its band gap.", "check_against_measurements": {"summary": "Against measurements on chalcogenide films and glasses, this method's mean error, and its root-mean-square error in a change, were: density 3% low and 4% (32 cases, and 1 with no value); Young's modulus 14% low and 20% (32 cases); index 7% high and 11% (18 cases); dielectric constant κ 4% high and 24% (8 cases, and 2 with no value); Tauc gap 22% low and 29% (27 cases). Over amorphous materials of all sorts, they were 1% high and 2% for 50 bond lengths, and 1% high and 13% for 53 coordination numbers. Between like materials the Tauc gap did no better than predicting no change. There were too few cases to judge dielectric constant κ. No formation energy or thermal conductivity was compared. The check didn't have our DFT code's relaxation, spectra and levels, so the errors with those are untested.", "properties": {"density": {"bar": "met", "least_change_taken_as_resolved": "10%"}, "Young's modulus": {"bar": "missed, with an error in a change of 20%, against a bar of 13% and 44% for predicting no change", "least_change_taken_as_resolved": "22%"}, "refractive index": {"bar": "missed, with an error in a change of 11%, against a bar of 3.5% and 22% for predicting no change", "least_change_taken_as_resolved": "13%"}, "mean bond length": {"bar": "missed, with an error in a change of 2.7% among films, against a bar of 2% and 22% for predicting no change", "least_change_taken_as_resolved": "4%"}, "mean coordination number": {"bar": "missed, with an error in a change of 13% (15% among films), against a bar of 10% and 69% for predicting no change", "least_change_taken_as_resolved": "17%"}}, "failed": {"Tauc gap, between like materials": "an error in a change of 29%, against a bar of 9% and 24% for predicting no change"}}, "atoms_in_the_cell": {"Ge": 22, "Sb": 42, "Te": 34}, "density_g_per_cm3": 6.004, "youngs_modulus_gpa": null, "mean_coordination": 3.122, "mean_bond_length_angstrom": 2.794, "formation_energy_ev_per_atom": 0.09, "refractive_index": 5.946, "bulk_modulus_gpa": null, "shear_modulus_gpa": null, "hse06_gap_between_levels_at_gamma_ev": 0.459, "failures": [], "structure_from_the_learned_potential": {"cubic_cell_side_angstrom": 14.49, "positions_angstrom": {"Ge": [[13.196, 1.355, 3.818], [6.808, 2.095, 5.123], [11.706, 13.828, 3.952], [10.767, 7.716, 8.536], [2.887, 5.8, 8.348], [5.083, 2.926, 3.604], [10.665, 7.986, 14.164], [1.67, 10.738, 10.714], [2.898, 1.703, 3.384], [12.548, 9.875, 6.279], [0.513, 8.683, 9.906], [0.705, 5.298, 5.459], [5.218, 4.133, 13.927], [0.109, 4.824, 3.087], [13.598, 5.44, 13.225], [12.463, 3.62, 3.23], [13.197, 4.339, 6.667], [0.98, 1.07, 4.845], [9.261, 14.365, 7.325], [8.405, 12.022, 4.289], [10.145, 2.064, 6.641], [1.801, 7.942, 7.948]], "Sb": [[6.846, 14.12, 6.198], [7.872, 6.206, 3.0], [7.157, 14.475, 13.725], [7.72, 12.839, 11.46], [11.669, 2.958, 10.13], [5.104, 5.363, 9.841], [4.495, 6.998, 4.886], [4.529, 11.133, 4.205], [4.155, 10.009, 11.586], [3.913, 13.792, 13.13], [8.431, 9.739, 11.506], [12.945, 13.32, 9.636], [5.104, 5.534, 2.438], [1.083, 14.22, 13.005], [11.614, 6.981, 1.966], [1.24, 12.898, 4.634], [3.253, 4.601, 6.003], [11.672, 4.33, 0.808], [12.837, 12.561, 1.85], [4.333, 7.998, 0.754], [0.843, 0.322, 10.187], [10.156, 11.964, 0.65], [9.199, 2.817, 4.188], [8.497, 0.593, 9.853], [14.428, 6.767, 1.22], [2.244, 12.588, 8.847], [5.723, 8.622, 9.171], [10.601, 12.381, 6.0], [8.91, 3.521, 0.655], [6.779, 11.119, 8.175], [5.795, 13.293, 2.763], [14.242, 11.837, 12.185], [4.936, 12.629, 10.628], [6.663, 11.742, 0.509], [11.0, 10.313, 12.91], [1.029, 10.687, 1.919], [9.917, 0.848, 0.018], [12.693, 1.813, 7.492], [3.899, 11.117, 14.349], [6.307, 3.504, 7.3], [6.958, 8.9, 2.057], [0.998, 4.453, 9.629]], "Te": [[8.977, 3.842, 8.209], [4.92, 6.55, 12.343], [8.927, 4.142, 12.354], [6.563, 2.66, 12.029], [2.353, 8.221, 2.746], [10.242, 8.367, 6.076], [2.758, 3.22, 13.205], [8.582, 7.207, 10.004], [11.475, 5.32, 4.967], [1.648, 1.773, 7.236], [9.414, 0.242, 2.855], [0.028, 9.533, 14.03], [1.091, 6.659, 11.554], [0.326, 7.927, 5.81], [9.729, 10.136, 2.803], [12.64, 5.716, 8.833], [8.022, 7.504, 14.239], [0.017, 12.107, 7.11], [3.79, 13.347, 5.817], [3.035, 13.997, 1.9], [7.074, 6.173, 5.807], [2.092, 3.668, 1.816], [6.909, 10.039, 5.4], [3.36, 2.946, 10.453], [12.527, 9.573, 9.446], [11.359, 6.389, 12.164], [5.982, 1.977, 1.364], [5.721, 0.845, 8.552], [9.442, 10.929, 9.061], [11.135, 0.272, 11.366], [3.584, 9.755, 7.514], [13.65, 0.894, 1.282], [13.717, 2.984, 12.134], [13.079, 9.936, 3.367]]}}, "structure_relaxed_by_dft": {"cubic_cell_side_angstrom": 14.512, "positions_angstrom": {"Ge": [[13.13, 1.38, 3.951], [6.778, 2.144, 5.219], [11.519, 13.966, 3.784], [10.983, 7.703, 8.493], [2.91, 5.807, 8.434], [4.918, 3.009, 3.795], [10.731, 7.953, 14.228], [1.787, 10.591, 10.749], [2.905, 1.418, 3.633], [12.066, 10.466, 6.277], [0.519, 8.575, 9.972], [0.709, 5.265, 5.459], [5.276, 4.09, 14.212], [0.184, 4.917, 3.086], [13.665, 5.26, 13.415], [12.556, 3.712, 3.34], [13.238, 4.299, 6.688], [0.852, 0.791, 5.016], [9.252, 14.4, 7.391], [8.226, 11.91, 4.039], [10.206, 2.023, 6.643], [1.739, 7.893, 7.95]], "Sb": [[6.834, 14.159, 6.302], [7.773, 6.067, 3.176], [7.255, 0.287, 13.777], [7.972, 12.872, 11.742], [11.817, 2.857, 10.245], [5.162, 5.609, 9.922], [4.298, 7.059, 4.858], [4.426, 11.323, 3.822], [4.434, 9.797, 11.395], [3.871, 13.619, 13.019], [8.378, 9.45, 11.61], [13.181, 13.404, 9.281], [5.004, 5.61, 2.435], [0.976, 13.799, 13.24], [11.939, 7.172, 2.007], [1.115, 12.614, 4.739], [3.242, 4.685, 6.062], [11.713, 4.458, 0.958], [12.676, 12.559, 1.747], [4.0, 7.982, 0.915], [1.097, 0.21, 9.877], [9.854, 11.874, 0.529], [9.148, 2.963, 4.287], [8.645, 0.543, 10.006], [0.312, 6.967, 1.241], [2.532, 12.349, 8.846], [5.653, 8.623, 8.814], [10.318, 12.526, 5.753], [8.89, 3.907, 0.694], [6.753, 11.204, 8.163], [6.076, 13.236, 2.5], [14.111, 11.811, 11.737], [5.343, 12.564, 10.509], [6.67, 11.388, 0.349], [10.949, 10.261, 12.882], [1.056, 11.619, 0.785], [9.922, 1.257, 0.056], [12.732, 1.794, 7.548], [3.861, 10.975, 14.13], [6.401, 3.567, 7.431], [6.851, 8.874, 2.001], [1.093, 4.412, 9.786]], "Te": [[9.071, 3.793, 8.257], [4.761, 6.848, 12.43], [9.124, 4.268, 12.351], [6.716, 2.592, 12.169], [2.102, 8.594, 2.941], [10.183, 8.524, 6.148], [2.742, 3.253, 13.501], [8.823, 7.167, 9.94], [11.462, 5.358, 5.069], [1.661, 1.737, 7.354], [9.269, 0.44, 2.753], [14.249, 9.537, 13.899], [1.098, 6.588, 11.641], [0.147, 7.776, 5.923], [9.687, 10.065, 2.714], [12.797, 5.741, 8.828], [8.105, 7.471, 14.147], [0.279, 11.532, 7.243], [3.747, 13.352, 5.682], [3.284, 14.06, 1.73], [6.956, 6.257, 5.877], [2.028, 3.424, 2.007], [6.637, 9.998, 5.042], [3.494, 3.094, 10.771], [12.528, 9.483, 9.696], [11.47, 6.305, 12.266], [5.935, 2.147, 1.517], [5.792, 0.796, 8.694], [9.293, 11.023, 9.258], [11.349, 0.165, 11.267], [3.518, 9.672, 7.248], [13.77, 0.834, 1.466], [13.846, 2.857, 12.239], [13.181, 10.508, 3.795]]}}, "structure_as_vasp_had_left_it": {"cubic_cell_side_angstrom": 14.519, "positions_angstrom": {"Ge": [[13.145, 1.398, 3.927], [6.766, 2.046, 5.203], [11.545, 13.982, 3.791], [11.003, 7.697, 8.525], [2.919, 5.797, 8.426], [4.928, 2.995, 3.799], [10.763, 7.992, 14.248], [1.758, 10.639, 10.763], [2.895, 1.455, 3.597], [12.095, 10.443, 6.282], [0.541, 8.585, 10.0], [0.702, 5.275, 5.456], [5.225, 4.063, 14.17], [0.189, 4.953, 3.077], [13.708, 5.273, 13.431], [12.568, 3.737, 3.333], [13.239, 4.299, 6.673], [0.86, 0.801, 4.994], [9.263, 14.408, 7.424], [8.249, 11.913, 4.095], [10.193, 2.024, 6.635], [1.723, 7.881, 7.958]], "Sb": [[6.841, 14.071, 6.359], [7.776, 6.064, 3.124], [7.231, 0.293, 13.775], [7.975, 12.864, 11.752], [11.794, 2.893, 10.219], [5.214, 5.541, 9.855], [4.292, 7.071, 4.827], [4.458, 11.284, 3.888], [4.344, 9.8, 11.477], [3.881, 13.728, 13.06], [8.371, 9.469, 11.613], [13.143, 13.406, 9.281], [4.984, 5.633, 2.36], [0.959, 13.864, 13.238], [11.942, 7.211, 2.037], [1.119, 12.619, 4.722], [3.236, 4.688, 6.037], [11.736, 4.5, 0.949], [12.678, 12.577, 1.744], [3.977, 7.979, 0.836], [1.068, 0.189, 9.9], [9.864, 11.891, 0.538], [9.122, 2.953, 4.285], [8.614, 0.566, 10.033], [0.319, 7.026, 1.248], [2.529, 12.365, 8.84], [5.591, 8.608, 8.924], [10.368, 12.542, 5.779], [8.921, 3.899, 0.686], [6.684, 11.2, 8.166], [6.101, 13.237, 2.572], [14.08, 11.852, 11.757], [5.305, 12.475, 10.576], [6.685, 11.434, 0.369], [10.956, 10.291, 12.876], [1.061, 11.694, 0.813], [9.934, 1.236, 0.042], [12.728, 1.792, 7.529], [3.857, 11.087, 14.178], [6.379, 3.51, 7.4], [6.838, 8.876, 1.958], [1.096, 4.414, 9.802]], "Te": [[9.051, 3.801, 8.241], [5.027, 6.515, 12.491], [9.15, 4.322, 12.361], [6.744, 2.628, 12.167], [2.135, 8.652, 2.91], [10.184, 8.52, 6.173], [2.73, 3.165, 13.452], [8.814, 7.183, 9.948], [11.453, 5.375, 5.065], [1.647, 1.745, 7.344], [9.29, 0.433, 2.752], [14.239, 9.608, 13.938], [1.201, 6.602, 11.66], [0.136, 7.789, 5.922], [9.684, 10.075, 2.732], [12.843, 5.732, 8.836], [8.127, 7.481, 14.16], [0.273, 11.55, 7.236], [3.748, 13.369, 5.685], [3.332, 14.089, 1.709], [6.922, 6.18, 5.83], [2.029, 3.462, 1.979], [6.693, 9.977, 5.114], [3.477, 3.011, 10.723], [12.555, 9.492, 9.731], [11.509, 6.346, 12.284], [6.011, 2.149, 1.552], [5.778, 0.768, 8.718], [9.243, 11.04, 9.227], [11.334, 0.192, 11.272], [3.52, 9.645, 7.263], [13.722, 0.877, 1.417], [13.802, 2.861, 12.243], [13.195, 10.509, 3.792]]}}, "notes_on_the_results": {"why_null": "Values of youngs_modulus_gpa, bulk_modulus_gpa and shear_modulus_gpa that aren't known to be sound are left out."}, "run_times": ["melt and quench on a learned NEP in LAMMPS, and an anneal on PET-MAD-S 1.6, 6 runs (98 to 102 atoms): 697 to 1,164 s each on 4 vCPUs (AMD EPYC, Intel Xeon).", "r²SCAN+rVV10 relaxation in our DFT code, 6 runs (98 to 102 atoms): 64 to 154 s each on 8 vCPUs (AMD EPYC).", "r²SCAN optical spectrum and HSE06 levels in our DFT code, 6 runs (98 to 102 atoms): 111 to 191 s each on 16 vCPUs (AMD EPYC, Intel Xeon)."]}